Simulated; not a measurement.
{"formula": "La6ZnSb2", "space_group": "P-62m", "property": "vacancy", "of": {"defect": "Sb vacancy", "charge": 0}, "method": {"name": "r²SCAN+rVV10 supercell, relaxed in a fixed cell", "program": "dft", "known_error": "In 25 pure metals the vacancy's energy was 0.3 eV from the measured one on average and up to 1.1 eV off; no alloy or metallic compound was checked, and of magnetic compounds only two oxides, whose O vacancies were 0.3 and 0.9 eV too high."}, "notes": ["It is in a ferromagnetic supercell of 54 atoms that repeats every 12.5 Å.", "In the compound the chemical potential of Sb is at most its element's, and wherever it is lower, the vacancy costs less by as much.", "The values leave out spin–orbit coupling.", "The remaining notes are on the crystal's structure and ground state.", "r²SCAN+rVV10 can give a metal moments that are too large, or that the real one lacks, and can choose the wrong order."], "values": {"formation_energy_with_its_atom_put_in_its_element_eV": 4.29, "the_same_with_no_atom_moved_eV": 4.36, "element_as": "rhombohedral Sb (space group R-3m)", "change_of_net_moment_muB": -0.6}, "structure": {"cell": {"a": 8.646, "c": 4.518}, "sites": [["La", "3f", 0.4191, 0, 0], ["La", "3g", 0.758, 0, 0.5], ["Zn", "1a", 0, 0, 0], ["Sb", "2d", "1/3", "2/3", 0.5]], "relaxed_in": "r²SCAN+rVV10", "starting_structure": "a calculated one from the Alexandria database"}, "ground_state": {"method": "r²SCAN+rVV10", "program": "dft", "energy_above_hull_meV_per_atom": 25, "magnetic_order": "ferromagnetic"}, "notes_on_the_results": {"notes": ["Relaxing moves the nearest atoms: 9 La by between 0.12 Å inwards and 0.07 Å outwards.", "A learned potential (PET-OMat) gave DFT its first guess, and found no other low minimum by pushing the atoms around this vacancy."]}, "run_times": {"this_property": ["The learned potential PET-OMat, relaxations of a supercell with a vacancy (53 atoms, 1 defect position): 35 s on 16 vCPUs (AMD EPYC).", "r²SCAN+rVV10 relaxation in a fixed cell, 2 runs (16 k-points, spin-polarised): 4.1 min (53 atoms, 6 steps) and 13 min (54 atoms, 4 steps) on 16 vCPUs (Intel Xeon).", "r²SCAN+rVV10 single point, 3 runs (spin-polarised): from 2.3 min (9 atoms, 480 k-points) to 10 min (53 atoms, 80 k-points) on 16 vCPUs, summing to 16 min.", "r²SCAN+rVV10 single point (9 atoms, 96 k-points, spin-polarised): 84 s on 4 vCPUs (Intel Xeon).", "Together these used 9.0 vCPU-hours.", "Its runs, timed or not, include those on the perfect crystal, but not any shared ones behind its element's energy."]}}